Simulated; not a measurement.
{"formula": "Ti4In5Al", "space_group": "P4/m", "property": "electric field gradients and quadrupole couplings", "method": {"name": "r²SCAN", "program": "dft", "known_error": "In our tests on 74 crystals, none a known magnet or with a U, 83 quadrupole couplings lay typically 10% from the measured ones, but small ones can be far off, and in four salts with nearly degenerate d orbitals Fe's Mössbauer splittings were mostly 1.6 to 3 times too large."}, "notes": ["The gradients are for atoms at rest. Vzz is the tensor's principal value of largest size. A coupling is the size of eQVzz/h, for the isotope's tabulated quadrupole moment Q (Stone, IAEA, INDC(NDS)-0833, 2021). A site's number counts its element's sites in the structure's order.", "Spin–orbit coupling is left out, which can move the gradients at and beside In. In our tests it moved some heavy elements' by next to nothing, and Bi's in Bi₂Se₃ by over half.", "At Ti, In1 and In2, a coarser mesh of k-points may change the gradient by up to a quarter, or by 0.04 × 10²¹ V/m² where it is small.", "The gradients are those of the magnetic state, whose order, uneven filling of the orbitals or slight distortion can give a site a gradient or an asymmetry that the structure's symmetry forbids. Where it makes a site's atoms differ, the largest is given. An NQR line leaves out the hyperfine field of that order, which would split it."], "caution": "Some of these results are doubtful; see the notes after them.", "values": {"sites": {"Ti": {"Vzz_1e21_V_per_m2": -2.57, "asymmetry": 0.89, "isotope": "49Ti", "quadrupole_coupling_size_MHz": 15.4, "highest_NQR_line_MHz": 3.01}, "In1": {"Vzz_1e21_V_per_m2": 12.4, "asymmetry": 0.0, "isotope": "115In", "quadrupole_coupling_size_MHz": 231, "highest_NQR_line_MHz": 38.5}, "In2": {"Vzz_1e21_V_per_m2": -10.9, "asymmetry": 0.84, "isotope": "115In", "quadrupole_coupling_size_MHz": 204, "highest_NQR_line_MHz": 31.9}, "Al": {"Vzz_1e21_V_per_m2": -2.43, "asymmetry": 0.0, "Vzz_axis": "along c", "isotope": "27Al", "quadrupole_coupling_size_MHz": 8.63, "highest_NQR_line_MHz": 2.59}}}, "structure": {"cell": {"a": 6.672, "c": 4.304}, "sites": [["Ti", "4j", 0.2088, 0.3856, 0], ["In", "1a", 0, 0, 0], ["In", "4k", 0.1136, 0.6812, 0.5], ["Al", "1d", 0.5, 0.5, 0.5]], "relaxed_in": "r²SCAN", "starting_structure": "a calculated one from the Open Quantum Materials Database"}, "ground_state": {"method": "r²SCAN", "program": "dft", "energy_above_hull_meV_per_atom": 65, "magnetic_order": "antiferromagnetic", "kind_of_order_is_decided_in_this_method": false}, "notes_on_the_results": {"notes": ["By Löwdin's projections, Al's p orbital along the axis of Vzz holds 0.99 electrons, and the two across it 0.72 each on average. These counts move charge from anions to cations, so they compare only between sites with like neighbours, and to about 0.03 electron. In our tests such counts followed large changes of a gradient, but not always those of about 10%.", "Where the asymmetry is near 1, Vzz's sign and axis say little.", "The remaining notes are on the crystal's structure and ground state.", "The magnetic order is undecided, since the lowest states are too close to rank with confidence. Only some starts reach its moments, and DFT often gives such a metal moments that the real one lacks, so this one's may not be real."]}, "run_times": {"this_property": ["r²SCAN single point with electric field gradients, 2 runs (20 atoms, spin-polarised): 36 s (256 k-points) and 68 s (490 k-points) on 16 vCPUs (AMD EPYC).", "r²SCAN single point (20 atoms, 256 k-points, spin-polarised): 46 s on 16 vCPUs (AMD EPYC).", "Together these used 40 vCPU-minutes."]}}